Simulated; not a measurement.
{"formula": "Mn2ZnGa2", "space_group": "C2/m", "property": "plasma frequency and Fermi velocity", "method": {"name": "r²SCAN", "program": "The DFT code and BoltzTraP2 26.3.1", "known_error": "In our tests on 28 metals, its plasma frequencies missed the measured ones by 13% in the median and were mostly too high, most of all in the magnets Fe and FeSn, at 1.7 and 2.6 times the measured."}, "notes": ["BoltzTraP2 interpolated the bands from 988 irreducible k-points. The sums over the Fermi surface are at 300 K, without spin–orbit coupling. The plasma frequency is Drude's, unscreened. All electrons are taken to have one mean free path λ, which isn't calculated. Correlations that make electrons heavier are left out.", "These are the figures of the magnetic order that is given, and can change much with that order.", "The remaining notes are on the crystal's structure and ground state.", "r²SCAN can give a metal moments that are too large, or that the real one lacks, and can choose the wrong order.", "r²SCAN's large moments on Mn made several metals' volumes over 5% too large in our tests."], "values": {"plasma_frequency_eV": 4.26, "rms_fermi_velocity_1e5_m_per_s": 5.07, "resistivity_times_mean_free_path_1e-16_ohm_m2": 14.8, "lowest_plasma_frequency_eV": 2.56, "highest_plasma_frequency_eV": 5.17, "resistivity_times_mean_free_path_along_best_axis_1e-16_ohm_m2": 10.3, "resistivity_times_mean_free_path_along_worst_axis_1e-16_ohm_m2": 37.2}, "structure": {"cell": {"a": 4.056, "b": 3.915, "c": 9.83, "beta": 91.05}, "sites": [["Mn", "4i", 0.2465, 0, 0.4093], ["Zn", "2a", 0, 0, 0], ["Ga", "4i", 0.2783, 0, 0.7774]], "relaxed_in": "r²SCAN", "starting_structure": "a calculated one from the Alexandria database"}, "ground_state": {"method": "r²SCAN", "program": "dft", "energy_above_hull_meV_per_atom": 145, "magnetic_order": "antiferromagnetic"}, "notes_on_the_results": {"notes": ["The plasma frequency is 5.17 eV along b, 4.60 along a and 2.56 normal to the ab plane, with a root mean square of 4.26. On their own k-mesh, these sums have 0.42 states per eV and atom at the Fermi level.", "The resistivity times λ is 10.3 × 10⁻¹⁶ Ω m² along b, 12.8 along a and 37.2 along c, with a harmonic mean of 14.8."]}, "run_times": {"this_property": ["r²SCAN single point with band energies, 6 runs (10 atoms, 648 k-points, spin-polarised): from 32 s (bands at 320 k-points) to 42 s (bands at 146 k-points) on 16 vCPUs, summing to 3.8 min.", "BoltzTraP2, band interpolation and Boltzmann transport, 3 runs (10 atoms, 16 bands): from 7 s (146 irreducible k-points) to 15 s (988 irreducible k-points) on 4 vCPUs (AMD EPYC), summing to 31 s.", "Together these used 62 vCPU-minutes."]}}